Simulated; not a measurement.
{"formula": "Mg2Ag2Au", "space_group": "C2/m", "property": "relaxed structure and formation energy", "method": {"name": "r²SCAN", "program": "dft", "known_error": "On alloys and other crystals with few anions or none in our tests, it missed measured formation enthalpies by 0.05 eV per atom and volumes by 1.5% on average. Its competing phases and elements may have used any of our builds. Put on one zero, their energies agreed within 0.13 meV per atom in nine of ten, but about one magnetic run in fifty ended in another state."}, "notes": ["DFT took every step of the relaxation. No distortion of lower symmetry was looked for, except any that an order of spins or orbitals brings, so the crystal may be unstable against one.", "The values with spin–orbit coupling rest on a further run, with no atom moved. All the others leave it out.", "The hull is built from a list of measured and predicted phases of these elements, in the same method. Most of those were relaxed by a learned potential and then loosely by DFT, which in a few left the potential's cell as it was.", "In our tests the cohesive energies of 22 transition metals missed by 0.4 eV per atom on average, and a compound carries its elements' errors in proportion.", "The states at the Fermi level are averaged over about 0.1 eV.", "The formation energy is relative to hcp Mg, fcc Ag and fcc Au.", "Our list of phases has no other structure of this formula, so none was compared."], "caution": "Some of these results are doubtful; see the notes after them.", "structure": {"cell": {"a": 8.947, "b": 4.093, "c": 6.399, "beta": 131.25}, "sites": [["Mg", "4i", 0.409, 0, 0.1967], ["Ag", "4i", 0.1967, 0, 0.6014], ["Au", "2a", 0, 0, 0]], "relaxed_in": "r²SCAN", "before_relaxation": {"source": "a calculated one from the Alexandria database", "space_group": "C2/c", "cell": {"a": 10.379, "b": 4.855, "c": 7.694, "beta": 109.98}, "sites": [["Mg", "8f", 0.094, 0.2124, 0.4526], ["Ag", "8f", 0.2025, 0.2965, 0.1516], ["Au", "4e", 0, 0.7098, 0.25]]}}, "values": {"formation_energy_eV_per_atom": -0.299, "energy_above_hull_meV_per_atom": 49, "cohesive_energy_eV_per_atom": 2.82, "band_gap_eV": 0.0, "states_at_fermi_level_per_eV_per_atom": 0.27, "unenhanced_sommerfeld_coefficient_mJ_per_K2_per_mol_of_atoms": 0.63, "density_g_per_cm3": 8.69, "volume_Å3_per_atom": 17.62, "magnetic_order": "none", "formation_energy_with_spin_orbit_eV_per_atom": -0.304, "band_gap_with_spin_orbit_eV": 0.0, "states_at_fermi_level_with_spin_orbit_per_eV_per_atom": 0.27, "dimensions_of_bonding": 3, "is_polar": false, "nearest_neighbours_Å": {"Mg–Au": 2.79, "Ag–Ag": 2.84}, "neighbours": {"Mg": "3 Au (2 at 2.79 and 1 at 2.98 Å), 6 Ag at 2.85 to 2.95 Å and 3 Mg (2 at 3.03 and 1 at 3.06 Å) [cuboctahedron]", "Ag": "3 Ag (1 at 2.84 and 2 at 2.90 Å), 6 Mg at 2.85 to 2.95 Å and 3 Au (2 at 2.99 and 1 at 3.00 Å) [cuboctahedron]", "Au": "6 Mg (4 at 2.79 and 2 at 2.98 Å) and 6 Ag (4 at 2.99 and 2 at 3.00 Å) [cuboctahedron]"}, "lowest_mixture_of_other_formulas": [{"formula": "Mg3AgAu2", "space_group": "P-3m1", "share_of_atoms": 0.36, "formation_energy_eV_per_atom": -0.493, "structure_is_from": "Alexandria"}, {"formula": "Mg3Ag13", "space_group": "P4mm", "share_of_atoms": 0.32, "formation_energy_eV_per_atom": -0.098, "structure_is_by_analogy": true}, {"formula": "Mg2AgAu", "space_group": "Fm-3m", "share_of_atoms": 0.32, "formation_energy_eV_per_atom": -0.433, "structure_is_from": "the Materials Project"}], "energy_above_that_mixture_meV_per_atom": 49}, "notes_on_the_results": {"notes": ["The crystal's relaxation began in space group C2/c with 10 atoms in the primitive cell, and ended within 0.03 Å of the higher symmetry of space group C2/m.", "Started from a learned potential's guess instead, DFT relaxes the crystal into another form, which isn't clearly lower.", "No lower state came from starting with parallel spins."]}, "run_times": {"relaxation_and_ground_state": ["The learned potential PET-MAD, first guess at the structure, which DFT may not use (10 atoms): 14 s on 4 vCPUs (AMD EPYC).", "r²SCAN single point, 9 runs: from 9 s (5 atoms, 108 k-points, spin-polarised) to 24 s (5 atoms, 1,008 k-points) on 4 vCPUs (Intel Xeon), summing to 2.0 min.", "r²SCAN single point, 5 runs (10 atoms): from 6 s to 12 s (both of those: 192 k-points, spin-polarised, light settings) on 16 vCPUs, summing to 45 s.", "r²SCAN relaxation, 10 runs: from 7 s (10 atoms, 100 k-points, 7 steps) to 33 s (10 atoms, 576 k-points, 5 steps) on 16 vCPUs, summing to 2.8 min.", "r²SCAN single point with band energies (5 atoms, 480 k-points, bands at 660 k-points): 14 s on 16 vCPUs (Intel Xeon).", "r²SCAN single point with density of states (5 atoms, 240 k-points, 1,920-point k-mesh for the density of states): 7 s on 16 vCPUs (Intel Xeon).", "r²SCAN+SOC single point with density of states (5 atoms, 240 k-points, 1,920-point k-mesh for the density of states): 32 s on 16 vCPUs (Intel Xeon).", "Together these used 80 vCPU-minutes."]}}